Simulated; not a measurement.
{"formula": "NH4NaPO3F·H2O", "space_group": "Pc", "property": "piezoelectric response", "method": {"name": "r²SCAN+rVV10, from the Berry phases and stresses of strained cells, the Born charges and the vibrations at Γ, at 0 K, with the response to a field in r²SCAN", "program": "dft", "known_error": "In our tests of r²SCAN on three crystals like wurtzite, d₃₃ was 2 to 20% from the measured one, and a soft crystal's coefficients, or those whose electrons' and atoms' parts largely cancel, can be much further off."}, "notes": ["The H nuclei's zero-point motion is left out, and can change the response greatly where a hydrogen bond is short or a group of atoms turns easily.", "The coefficients are the independent ones of one domain, in Voigt's notation, with x along a and y in the plane of a and b. e is for a held strain, and d for a free crystal. Both change sign in the inverted crystal.", "The remaining notes are on the crystal's structure and ground state.", "The gap in r²SCAN+rVV10 is typically 20 to 30% too narrow, by our tests."], "structure": {"cell": {"a": 4.842, "b": 8.878, "c": 7.623, "beta": 128.04}, "sites": [["Na", "2a", 0, 0.0394, 0], ["P", "2a", 0.3959, 0.2195, 0.5108], ["O", "2a", 0.067, 0.1735, 0.2853], ["O", "2a", 0.3378, 0.2222, 0.9889], ["O", "2a", 0.4387, 0.3883, 0.5517], ["O", "2a", 0.471, 0.128, 0.7024], ["N", "2a", 0.8935, 0.4476, 0.0109], ["H", "2a", -0.0213, 0.3527, 0.1092], ["H", "2a", 0.1039, 0.494, 0.5415], ["H", "2a", 0.3513, 0.1976, 0.8692], ["H", "2a", 0.5797, 0.2092, 0.1217], ["H", "2a", 0.7329, 0.4155, 0.8447], ["H", "2a", 0.7461, 0.4863, 0.5376], ["F", "2a", 0.7088, 0.1771, 0.5]], "relaxed_in": "r²SCAN+rVV10", "starting_structure": "a measured one from the Crystallography Open Database"}, "values": {"largest_longitudinal_e_C_per_m2": 0.26, "largest_longitudinal_d_pC_per_N": 6.0, "largest_shear_d_pC_per_N": 10.6, "size_of_hydrostatic_d_pC_per_N": 2.7, "largest_longitudinal_g_mV_m_per_N": 140, "largest_thickness_coupling_k2_percent": 2.5, "largest_shear_thickness_coupling_k2_percent": 3.3, "largest_clamped_film_e31f_C_per_m2": 0.24, "largest_harvesting_figure_GPa": 1.2, "e_C_per_m2": {"e11": -0.04, "e12": -0.03, "e13": -0.26, "e15": -0.03, "e24": 0.03, "e26": 0.0, "e31": -0.03, "e32": 0.02, "e33": -0.02, "e35": -0.15}, "d_pC_per_N": {"d11": 1.1, "d12": 0.5, "d13": -4.3, "d15": -1.2, "d24": 3.1, "d26": 0.1, "d31": -0.9, "d32": 1.2, "d33": 0.1, "d35": -10.5}, "elastic_constants_GPa": {"C11": 55.3, "C12": 27.5, "C13": 26.1, "C22": 54.5, "C23": 20.5, "C33": 68.6, "C44": 9.0, "C55": 14.5, "C66": 18.3, "C15": 1.8, "C25": 2.2, "C35": 2.4, "C46": 0.7}}, "ground_state": {"method": "r²SCAN+rVV10", "program": "dft", "energy_above_hull_meV_per_atom": 18, "magnetic_order": "none"}, "notes_on_the_results": {"notes": ["The longitudinal e is largest in size along (x, y, z) = (0.61, 0.00, 0.79), at −0.26 C/m². Of that, +0.05 comes from the electrons with the atoms held, and −0.31 from the atoms' shifts, to which the vibration at 1143 cm⁻¹ (55% O and 45% P, by kinetic energy) gives −0.27.", "A plate's most nearly longitudinal thickness vibration has a coupling k² of up to 2.5%, with the plate's normal along (x, y, z) = (0.66, 0.00, 0.75). Along it, the static permittivity with the cell held is 4.6, and the stiffness against stretching is 64 GPa. A shear thickness vibration's k² is up to 3.3%, with the normal along (x, y, z) = (0.03, 0.00, 1.00). Its motion is along (x, y, z) = (1.00, 0.00, −0.07), with an e of 0.15 C/m² in size and a stiffness at zero field of 14.4 GPa. The static permittivity along that normal is 5.2.", "In a film that its substrate holds in the plane, the transverse coefficient e₃₁,f, which is the charge on its faces for a stretch in the plane, is up to 0.24 C/m² in size, with the film's normal along (x, y, z) = (−1.00, 0.00, 0.05). With that normal, e₃₁,f is +0.24 C/m² for a stretch along (x, y, z) = (0.05, 0.00, 1.00), against +0.02 for one across that. Of the +0.24, −0.19 comes from the electrons with the atoms held, and +0.43 from the atoms' shifts. The harvesting figure e₃₁,f²/ε is up to 1.2 GPa, with the normal along (x, y, z) = (−1.00, 0.00, 0.04), where the film's relative permittivity is 5.3.", "In size, the largest longitudinal d is 6.0 pC/N, along (x, y, z) = (0.58, 0.00, 0.81). The largest voltage coefficient g of a plate with electrodes on its faces, which is d over the free crystal's permittivity, both along its normal, is 140 mV m/N, along (x, y, z) = (0.60, 0.00, 0.80). The largest shear coefficient of any cut is 10.6 pC/N in size, with the field along (x, y, z) = (0.04, 0.00, 1.00), and the shear in a plane that contains the field. The hydrostatic coefficient, which is the polarisation that an equal pressure on all sides gives, is 2.7 pC/N in size."]}, "run_times": {"this_property": ["r²SCAN+rVV10 finite-difference Γ-point phonons with their ground state (28 atoms, 36 k-points): 3.8 min on 16 vCPUs (AMD EPYC).", "r²SCAN DFPT permittivity and Born charges with their ground state (28 atoms, 36 k-points, further k-points of its own for the field's response): 19 s on 16 vCPUs (AMD EPYC).", "r²SCAN+rVV10 single point with Berry-phase polarisation, 9 runs (28 atoms, 60 k-points): 8 to 11 s each on 16 vCPUs (AMD EPYC), summing to 83 s.", "Together these used 88 vCPU-minutes."]}}